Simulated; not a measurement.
{"formula": "Pd7AuTe2", "space_group": "I4/mmm", "property": "plasma frequency and Fermi velocity", "method": {"name": "r²SCAN", "program": "The DFT code and BoltzTraP2 26.3.1", "known_error": "In our tests on 28 metals, its plasma frequencies missed the measured ones by 13% in the median and were mostly too high, most of all in the magnets Fe and FeSn, at 1.7 and 2.6 times the measured."}, "notes": ["BoltzTraP2 interpolated the bands from 273 irreducible k-points. The sums over the Fermi surface are at 300 K, without spin–orbit coupling. The plasma frequency is Drude's, unscreened. All electrons are taken to have one mean free path λ, which isn't calculated. Correlations that make electrons heavier are left out."], "structure": {"cell": {"a": 4.016, "c": 22.372}, "sites": [["Pd", "2a", 0, 0, 0], ["Pd", "4d", 0, 0.5, 0.25], ["Pd", "8g", 0, 0.5, 0.0892], ["Au", "2b", 0, 0, 0.5], ["Te", "4e", 0, 0, 0.1665]], "relaxed_in": "r²SCAN", "starting_structure": "a calculated one from the Alexandria database"}, "values": {"plasma_frequency_eV": 4.38, "rms_fermi_velocity_1e5_m_per_s": 4.68, "resistivity_times_mean_free_path_1e-16_ohm_m2": 14.0, "lowest_plasma_frequency_eV": 3.86, "highest_plasma_frequency_eV": 5.27, "resistivity_times_mean_free_path_along_best_axis_1e-16_ohm_m2": 10.9, "resistivity_times_mean_free_path_along_worst_axis_1e-16_ohm_m2": 16.2}, "ground_state": {"method": "r²SCAN", "program": "dft", "energy_above_hull_meV_per_atom": 44, "magnetic_order": "none"}, "notes_on_the_results": {"notes": ["The plasma frequency is 3.86 eV in the ab plane and 5.27 along c, with a root mean square of 4.38. On their own k-mesh, these sums have 0.61 states per eV and atom at the Fermi level.", "The resistivity times λ is 16.2 × 10⁻¹⁶ Ω m² in the ab plane and 10.9 along c, with a harmonic mean of 14.0."]}, "run_times": {"this_property": ["r²SCAN single point with band energies (10 atoms, 256 k-points, bands at 60 k-points): 16 s on 4 vCPUs (AMD EPYC).", "r²SCAN single point with band energies, 4 runs (10 atoms, 256 k-points): from 8 s (bands at 119 k-points) to 18 s (bands at 320 k-points) on 16 vCPUs (AMD EPYC), summing to 54 s.", "BoltzTraP2, band interpolation and Boltzmann transport, 3 runs (10 atoms, 7 bands): from 7 s (60 irreducible k-points) to 9 s (273 irreducible k-points) on 4 vCPUs (AMD EPYC), summing to 24 s.", "Together these used 17 vCPU-minutes."]}}